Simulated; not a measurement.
{"formula": "FrMnMo2O8", "space_group": "C2/m", "property": "magnetic ground state among collinear orders", "method": {"name": "r²SCAN+U (U = 1.7 eV on Mn and 2.7 eV on Mo)", "program": "dft", "known_error": "On oxides and halides with a U in our tests, it told rightly whether a magnet has a net moment or is an antiferromagnet in 158 of 184, missed measured ordered moments by 0.3 μB on average, and gave an order to 10 of 11 that really have none."}, "notes": ["The moments are spins alone, and a site's is that within a sphere whose radius is about 0.4 of its atom's shortest bond.", "The values with spin–orbit coupling rest on a further run, with no atom moved and the spins started along c. All the others leave it out.", "Nearly all the compounds of Fr from which the hull is built are copies of like elements' compounds, so a missing competing phase is likelier than usual.", "In our tests on oxides, the gap in r²SCAN with a U missed measured ones by 0.5 eV on average, and was about as often too wide as too narrow."], "caution": "Some of these results are doubtful; see the notes after them.", "values": {"magnetic_order": "antiferromagnetic", "kind_of_order_is_decided_in_this_method": true, "net_moment_μB_per_formula_unit": 0.0, "site_moments_μB": {"Mn": [3.33, -3.33]}, "with_spin_orbit": {"sizes_of_spin_moments_μB": {"Mn": 3.33}}, "without_it_on_the_same_k_points": {"sizes_of_spin_moments_μB": {"Mn": 3.33}}, "list_of_orders": [{"order": "spins opposed in half of the Mn–Mn pairs at 5.62 Å, all at 5.66 Å and all at 8.61 Å", "energy_meV_per_magnetic_atom": -3.3}, {"order": "the ground state's order (spins opposed in half of the Mn–Mn pairs at 5.62 Å, all at 5.66 Å and none at 8.61 Å)", "energy_meV_per_magnetic_atom": -3.3}, {"order": "spins opposed in none of the Mn–Mn pairs at 5.62 Å, none at 5.66 Å and all at 8.61 Å", "energy_meV_per_magnetic_atom": 0.0}, {"order": "parallel spins", "energy_meV_per_magnetic_atom": 0}, {"order": "spins opposed in all of the Mn–Mn pairs at 5.62 Å, none at 5.66 Å and none at 8.61 Å", "energy_meV_per_magnetic_atom": 0.6}]}, "structure": {"cell": {"a": 9.719, "b": 5.662, "c": 8.607, "beta": 91}, "sites": [["Fr", "2a", 0, 0, 0], ["Mn", "2c", 0, 0, 0.5], ["Mo", "4i", 0.3639, 0, 0.686], ["O", "4i", 0.2161, 0, 0.5698], ["O", "4i", 0.3212, 0, 0.88], ["O", "8j", 0.0343, 0.2388, 0.3471]], "relaxed_in": "r²SCAN+U (U = 1.7 eV on Mn and 2.7 eV on Mo)", "starting_structure": "a guess, made by putting other elements into another crystal's structure, with its cell estimated from like compounds, by learned potentials and a fit to DFT's volumes"}, "ground_state": {"method": "r²SCAN+U", "program": "dft", "energy_above_hull_meV_per_atom": 3}, "notes_on_the_results": {"notes": ["By their coarse meshes of k-points, the list's energies can be several meV off.", "Spins are opposed in half of the Mn–Mn pairs at 5.62 Å and in all at 5.66 Å. The spins form alternating (110) layers, 4.9 Å apart.", "This is the lowest state found from six collinear starts. The list's distances and energies, per Mn, are from rougher runs with fewer k-points, on the structure relaxed from parallel spins. With the full k-points, and relaxed only where that promised a gain, this state lies 3.3 meV per Mn below parallel spins. Relaxing this order promised next to no gain, so its structure is the one to which the parallel start relaxed. The list leaves out further states, from +0.6 up.", "The electrons with a U may settle in several states, and this is the lowest that a search found in this cell."]}}